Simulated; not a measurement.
{"material": "amorphous Ti₆₅Zr₂₇Si₈ oxide", "family": "amorphous high-κ oxides", "design": {"base": "Ti", "second": "Zr", "second_percent": 27, "third": "Si", "third_percent": 8, "fourth": null, "fourth_percent": 0, "nitrogen": 0}, "nominal_atomic_percent": {"O": 66.67, "Si": 2.67, "Ti": 21.67, "Zr": 9.0}, "method": "One cell of this glass, which learned potentials quenched from the melt and DFT then relaxed. One cell's values scatter about the glass's. Springs kept the hot anions from pairing. So fast a quench leaves more disorder than a real glass has, and the composition may really crystallise or unmix. VASP then calculated the cells in r²SCAN+rVV10 at one k-point, without spin. A learned potential proposes how the ions follow a strain or a field, and directions in which it slides are pinned. That can leave one cell's modulus a fifth too high. The moduli are Voigt's averages, an upper bound. Neighbours are counted within 1.32 times the cation's usual distance to its three nearest anions, and their means are over the cations. The mean bond length averages each kind of bond's median. The formation energy is from the elements' crystals and molecules, with no correction. The electrons' responses are plain r²SCAN's. The spectrum is of independent electrons on a finer mesh, with the empty bands raised by HSE06's shift. Tauc's line is fitted where α is 30,000 to 200,000 per cm, and no gap is given where it ends well below the cells' lowest transitions. The index is at 633 nm, from ε∞ in a finite field, with that spectrum's dispersion.", "check_against_measurements": {"summary": "Against measurements on dense films and bulk glasses of oxides and oxynitrides, this method's mean error, and its root-mean-square error in a change, were: density 1% low and 5% (45 cases); Young's modulus 18% low and 21% (29 cases); index 1% high and 3% (34 cases); dielectric constant κ 3% low and 37% (76 cases); Tauc gap 13% low and 23% (31 cases, and 1 with no value). Over amorphous materials of all sorts, they were 1% high and 2% for 50 bond lengths, and 1% high and 13% for 53 coordination numbers. No formation energy or thermal conductivity was compared.", "properties": {"density": {"bar": "met", "least_change_taken_as_resolved": "12%"}, "Young's modulus": {"bar": "missed, with an error in a change of 21% (23% among films), against a bar of 11% and 64% for predicting no change", "least_change_taken_as_resolved": "26%"}, "refractive index": {"bar": "missed, with an error in a change of 4.1% among films, against a bar of 3.5% and 19% for predicting no change", "least_change_taken_as_resolved": "7%"}, "dielectric constant κ": {"bar": "missed, with an error in a change of 37% (45% among films), against a bar of 15% and 90% for predicting no change", "least_change_taken_as_resolved": "57%"}, "Tauc gap": {"bar": "missed, with an error in a change of 23%, against a bar of 9% and 39% for predicting no change", "least_change_taken_as_resolved": "26%"}, "mean bond length": {"bar": "missed, with an error in a change of 2.7% among films, against a bar of 2% and 22% for predicting no change", "least_change_taken_as_resolved": "4%"}, "mean coordination number": {"bar": "missed, with an error in a change of 13% (15% among films), against a bar of 10% and 69% for predicting no change", "least_change_taken_as_resolved": "17%"}}}, "atoms_in_the_cell": {"O": 66, "Si": 3, "Ti": 21, "Zr": 9}, "density_g_per_cm3": 4.287, "youngs_modulus_gpa": 122.289, "mean_coordination": 5.667, "mean_bond_length_angstrom": 1.984, "formation_energy_ev_per_atom": -3.356, "bulk_modulus_gpa": 83.151, "shear_modulus_gpa": 48.725, "failures": [], "structure_from_the_learned_potential": {"cubic_cell_side_angstrom": 10.443, "positions_angstrom": {"O": [[0.297, 9.125, 1.056], [0.076, 1.687, 3.729], [0.849, 6.584, 3.04], [4.061, 1.091, 8.784], [6.442, 6.533, 8.416], [9.406, 3.489, 2.148], [7.622, 8.123, 1.447], [7.508, 5.653, 0.424], [0.65, 7.641, 5.504], [1.239, 9.418, 4.007], [7.713, 9.051, 7.54], [1.692, 0.666, 5.88], [6.098, 2.1, 5.598], [2.699, 8.276, 2.447], [0.401, 2.556, 6.897], [2.787, 6.023, 0.472], [1.936, 1.338, 0.979], [1.204, 5.103, 7.438], [9.303, 9.543, 3.141], [9.054, 4.497, 8.831], [10.327, 2.735, 10.174], [4.114, 0.688, 5.768], [2.584, 3.816, 4.13], [8.649, 7.762, 9.607], [8.473, 7.883, 5.201], [5.797, 3.991, 7.414], [3.486, 6.175, 3.406], [8.456, 2.823, 6.062], [9.587, 10.421, 5.823], [4.384, 0.248, 0.962], [8.438, 6.094, 3.083], [7.658, 2.651, 0.325], [7.609, 10.021, 10.168], [3.816, 5.621, 7.941], [1.573, 0.586, 8.739], [4.948, 2.21, 3.194], [6.426, 9.945, 5.303], [3.082, 3.394, 6.613], [0.111, 9.13, 7.876], [9.515, 6.571, 7.486], [10.184, 5.808, 0.968], [5.27, 7.578, 0.984], [2.531, 3.499, 9.441], [5.706, 4.905, 2.096], [9.417, 0.971, 1.345], [2.752, 8.602, 7.784], [5.112, 2.586, 0.466], [7.845, 5.31, 6.162], [3.475, 8.472, 5.099], [10.257, 4.157, 4.63], [3.22, 3.649, 1.75], [2.6, 6.159, 5.8], [6.776, 0.316, 2.16], [5.244, 4.832, 9.82], [6.003, 7.418, 3.542], [7.433, 3.754, 3.828], [7.888, 1.171, 4.217], [5.946, 7.361, 6.17], [5.148, 4.666, 4.903], [4.682, 9.847, 3.409], [6.451, 1.344, 8.048], [2.844, 8.792, 0.082], [0.713, 6.92, 9.454], [2.571, 1.076, 3.328], [5.22, 9.35, 9.303], [9.114, 0.823, 8.13]], "Si": [[2.743, 4.956, 6.881], [5.388, 5.311, 8.25], [9.193, 2.508, 0.851]], "Ti": [[6.496, 4.149, 0.646], [6.859, 6.595, 2.243], [8.885, 2.714, 4.107], [4.085, 4.533, 3.427], [9.906, 8.965, 4.788], [3.29, 9.706, 9.015], [3.493, 4.507, 0.148], [9.451, 6.084, 9.642], [4.123, 8.9, 1.574], [7.749, 7.163, 6.63], [1.515, 2.07, 9.836], [6.689, 3.98, 5.48], [8.973, 9.469, 8.724], [3.793, 1.838, 1.847], [5.381, 8.438, 4.902], [9.955, 5.289, 2.792], [0.406, 0.683, 7.229], [6.015, 0.817, 3.882], [2.971, 10.261, 4.675], [2.224, 7.241, 4.256], [8.217, 9.866, 1.665]], "Zr": [[0.738, 0.178, 2.384], [9.64, 4.429, 6.95], [5.897, 0.902, 9.963], [4.653, 2.093, 7.107], [1.138, 7.326, 7.449], [6.601, 7.99, 9.928], [1.4, 2.579, 4.985], [1.292, 7.379, 1.0], [7.7, 0.801, 6.439]]}}, "structure_relaxed_by_dft": {"cubic_cell_side_angstrom": 10.474, "positions_angstrom": {"O": [[0.293, 9.179, 1.065], [0.096, 1.701, 3.753], [0.843, 6.628, 3.05], [4.068, 1.078, 8.807], [6.447, 6.541, 8.433], [9.487, 3.528, 2.175], [7.627, 8.155, 1.464], [7.438, 5.723, 0.415], [0.685, 7.702, 5.519], [1.227, 9.509, 4.018], [7.746, 9.088, 7.541], [1.688, 0.678, 5.898], [6.109, 2.096, 5.617], [2.702, 8.314, 2.465], [0.394, 2.551, 6.965], [2.756, 6.031, 0.499], [1.951, 1.353, 0.959], [1.208, 5.131, 7.463], [9.316, 9.586, 3.149], [9.089, 4.532, 8.867], [10.376, 2.756, 10.217], [4.111, 0.677, 5.773], [2.632, 3.773, 4.131], [8.65, 7.792, 9.628], [8.524, 7.896, 5.218], [5.805, 3.988, 7.434], [3.48, 6.158, 3.391], [8.473, 2.823, 6.103], [9.622, 10.439, 5.843], [4.394, 0.249, 0.95], [8.439, 6.11, 3.076], [7.717, 2.718, 0.355], [7.626, 10.046, 10.201], [3.828, 5.63, 7.955], [1.573, 0.572, 8.764], [4.966, 2.196, 3.197], [6.445, 9.985, 5.305], [3.079, 3.398, 6.634], [0.099, 9.157, 7.909], [9.54, 6.597, 7.506], [10.173, 5.886, 0.963], [5.27, 7.601, 1.009], [2.559, 3.493, 9.47], [5.726, 4.91, 2.117], [9.441, 1.005, 1.378], [2.764, 8.619, 7.822], [5.166, 2.578, 0.462], [7.864, 5.317, 6.186], [3.481, 8.495, 5.084], [10.304, 4.13, 4.73], [3.259, 3.646, 1.74], [2.616, 6.143, 5.794], [6.802, 0.327, 2.168], [5.236, 4.833, 9.847], [5.998, 7.431, 3.573], [7.476, 3.751, 3.857], [7.928, 1.18, 4.25], [5.982, 7.402, 6.186], [5.174, 4.667, 4.907], [4.706, 9.872, 3.407], [6.456, 1.32, 8.059], [2.858, 8.815, 0.092], [0.712, 6.963, 9.478], [2.605, 1.06, 3.301], [5.236, 9.355, 9.343], [9.142, 0.819, 8.155]], "Si": [[2.748, 4.966, 6.905], [5.399, 5.31, 8.276], [9.248, 2.545, 0.877]], "Ti": [[6.502, 4.154, 0.658], [6.855, 6.623, 2.257], [8.933, 2.723, 4.148], [4.116, 4.514, 3.432], [9.95, 8.999, 4.784], [3.319, 9.72, 9.056], [3.49, 4.526, 0.147], [9.484, 6.136, 9.628], [4.145, 8.935, 1.61], [7.786, 7.178, 6.638], [1.519, 2.069, 9.84], [6.712, 3.978, 5.509], [8.981, 9.518, 8.746], [3.802, 1.83, 1.839], [5.396, 8.477, 4.925], [9.976, 5.358, 2.734], [0.417, 0.67, 7.25], [6.051, 0.828, 3.888], [2.963, 10.288, 4.667], [2.261, 7.225, 4.26], [8.243, 9.898, 1.674]], "Zr": [[0.744, 0.217, 2.38], [9.673, 4.422, 6.971], [5.912, 0.878, 9.981], [4.655, 2.076, 7.119], [1.133, 7.367, 7.467], [6.615, 7.97, 9.971], [1.402, 2.606, 5.031], [1.299, 7.44, 0.996], [7.723, 0.795, 6.459]]}}, "run_times": ["melt and quench on the learned potential PET-MAD-S 1.6 (with VASP's single points, to correct its pressure), 6 runs (99 to 102 atoms): 3,174 to 4,929 s each on 4 vCPUs (AMD EPYC, Intel Xeon).", "r²SCAN+rVV10 relaxation in VASP, 6 runs (99 to 102 atoms): 316 to 6,006 s each on 16 vCPUs (AMD EPYC).", "r²SCAN response to a field in VASP, 4 runs (99 to 102 atoms): 1,410 to 2,364 s each on 16 vCPUs (AMD EPYC).", "r²SCAN+rVV10 force constants in VASP, 4 runs (99 to 102 atoms): 554 to 983 s each on 16 vCPUs (AMD EPYC).", "r²SCAN+rVV10 elastic constants in VASP, 5 runs (99 to 102 atoms): 1,183 to 3,051 s each on 16 vCPUs (AMD EPYC).", "HSE06 levels in VASP, 4 runs (99 to 102 atoms): 218 to 343 s each on 16 vCPUs (AMD EPYC).", "r²SCAN optical spectrum in VASP, 4 runs (99 to 102 atoms): 580 to 978 s each on 16 vCPUs (AMD EPYC, Intel Xeon).", "r²SCAN response to a field in VASP (again, by damped steps, as the Born charges had missed their sum rule) (102 atoms): 3,653 s on 16 vCPUs (AMD EPYC)."]}